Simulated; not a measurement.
{"formula": "Tb5CoSb2", "space_group": "Pnma", "property": "magnetic ground state among collinear orders", "method": {"name": "r²SCAN+rVV10", "program": "our DFT code", "known_error": "On metals of V to Ni other than oxides and halides in our tests, it told rightly whether a magnet has a net moment or is an antiferromagnet in 82 of 96, made strong magnets' net moments 14% too large on average, and gave moments to 13 of 22 that have no magnetic order. Its competing phases and elements may have used any of our builds. Put on one zero, their energies agreed within 0.13 meV per atom in nine of ten, but about one magnetic run in fifty ended in another state."}, "notes": ["The moments are spins alone, and a site's is that within a sphere whose radius is about 0.4 of its atom's shortest bond.", "A label such as Tb1 counts that element's sites, in the structure's order.", "Tb is calculated as trivalent, with its 4f electrons held in the core, so their moment and levels are left out. Its PAW file is pslibrary's, regenerated with an added f projector that was set by agreement with VASP.", "Plain r²SCAN's moments in the antiferromagnetic metals that we tested were about right where the measured ones are large, but 1 to 2 μB too high where those are about 2 μB or less. Plain r²SCAN also gives moments, small or large, to many metals that have no magnetic order."], "caution": "Some of these results are doubtful; see the notes after them.", "structure": {"cell": {"a": 12.129, "b": 8.737, "c": 7.872}, "sites": [["Tb", "4c", 0.0021, 0.25, 0.0447], ["Tb", "4c", 0.1956, 0.25, 0.6249], ["Tb", "4c", 0.2964, 0.25, 0.1549], ["Tb", "8d", 0.0645, 0.535, 0.3208], ["Co", "4c", 0.0106, 0.25, 0.4346], ["Sb", "8d", 0.1729, 0.0075, 0.9288]], "relaxed_in": "r²SCAN+rVV10", "starting_structure": "a calculated one from the Materials Project"}, "values": {"magnetic_order_without_4f_moments": "antiferromagnetic", "kind_of_order_is_decided_in_this_method": true, "net_moment_without_4f_moments_μB_per_formula_unit": 0.0, "site_moments_without_4f_moments_μB": {"Tb1": [0.06, -0.06], "Tb2": [0.03, -0.03], "Tb3": [0.08, -0.08], "Co": [0.78, -0.78]}, "list_of_orders": [{"order": "the ground state's order (spins opposed in all of the Co–Co pairs at 4.50 Å and all at 6.72 Å)", "energy_meV_per_magnetic_atom": -5.5}, {"order": "parallel spins on Co", "energy_meV_per_magnetic_atom": 0}, {"order": "spins opposed in all of the Co–Co pairs at 4.50 Å and half at 6.72 Å", "energy_meV_per_magnetic_atom": 0.8}, {"order": "spins opposed in all of the Co–Co pairs at 4.50 Å and none at 6.72 Å", "energy_meV_per_magnetic_atom": 1.3}]}, "ground_state": {"method": "r²SCAN+rVV10", "program": "our DFT code", "energy_above_hull_meV_per_atom": 0}, "notes_on_the_results": {"notes": ["By their coarse meshes of k-points, the list's energies can be several meV off.", "Spins are opposed in all of the Co–Co pairs at 4.50 Å. The spins form alternating (110) layers, 3.5 Å apart.", "This is the lowest state found from ten collinear starts. The list's distances and energies, per Co, are from rougher runs with fewer k-points, on the structure relaxed from parallel spins. With the two compared states relaxed and with the full k-points, this state lies 7.1 meV per Co below the state whose large Co spins are parallel. The list leaves out further states, from +6.0 up.", "A further run with spin–orbit coupling didn't finish."]}}